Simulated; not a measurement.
{"formula": "Rb2AgNbS4", "space_group": "Fddd", "property": "lattice thermal conductivity", "of": {"temperature_K": 600}, "method": {"name": "the phonons' Boltzmann equation with three-phonon, four-phonon and isotope scattering, and wave-like tunnelling between branches, on forces from r²SCAN+rVV10", "program": "The DFT code, phono3py 4.13 and FourPhonon 1.3, with our own scripts for the force constants", "known_error": "In our tests near 300 K, some in PBEsol, crystals that were too anharmonic for this method or had imaginary modes came out at 0.3 to 4 times the measured value."}, "notes": ["Wavevectors q are in the reciprocal axes of the conventional cell.", "The remaining notes are on the crystal's structure and ground state.", "r²SCAN+rVV10 puts Cu's and Ag's filled d levels too high, so such a compound's gap is typically 0.6 to 1.1 eV too narrow, and can close."], "caution": "Some of these results are doubtful; see the notes after them.", "values": {"conductivity_W_per_m_K": null}, "structure": {"origin_choice": 2, "cell": {"a": 5.906, "b": 13.459, "c": 23.266}, "sites": [["Rb", "16g", 0.125, 0.125, 0.4443], ["Ag", "8a", 0.125, 0.125, 0.125], ["Nb", "8b", 0.125, 0.125, 0.625], ["S", "32h", 0.0917, 0.2737, 0.9322]], "relaxed_in": "r²SCAN+rVV10", "starting_structure": "a measured one from the Crystallography Open Database"}, "ground_state": {"method": "r²SCAN+rVV10", "program": "dft", "energy_above_hull_meV_per_atom": 0, "magnetic_order": "none"}, "notes_on_the_results": {"notes": ["The conductivity isn't settled, since at 600 K the calculated widths of its phonons are on average 19.8% of their frequencies, counting none as over 100%, and we trust this perturbation theory only up to 8%. Without four-phonon scattering, whose calculated rates are unsure once they are so high, the mean width would be 11.2%. The fitted force constants give no imaginary phonon.", "The solution itself came to 0.30 W/(m K), as a mean over directions. That and the figures below may be far off, and count as no values. In our tests, crystals that were too anharmonic mostly came out at 0.4 to 0.9 times their measured conductivities, but CuI at 4 times. The force constants were fitted to the forces in 86 randomly displaced supercells, with Born charges found by perturbation theory with r²SCAN.", "By direction, the solution came to 0.40 W/(m K) along a, 0.24 along b and 0.27 along c.", "The heat capacity is 1.40 MJ/(m³ K). In displacements as large as classical thermal motion's, the cubic forces are 29% of the harmonic ones. The strongest bonds set that figure, which says little of a loosely held atom. Over all the modes, most of which carry little heat, the phonons' widths are on average 19.8% of their frequencies, and would be 11.2% without four-phonon scattering. Four-phonon collisions make 36% of the scattering of those that carry the heat.", "Half of the heat is carried by phonons below 29 cm⁻¹, and nine tenths below 114, in a spectrum that reaches 445 and whose widest gap runs from 265 to 412. Half is carried by free paths of over 1.4 nm, in modes that hold 1.2% of the heat capacity. Half is carried by phonons that are faster than 1.5 km/s, and half by those that live longer than 1.0 ps. These medians follow whichever modes still carry the heat, so more scattering can raise them.", "By frequency, in steps of 20 cm⁻¹ from zero, the shares of the heat are 35, 24, 8, 9, 7, 6, 2 and 4%, with 4% above 160. By branch, counted from the lowest at each wavevector, the first 6 carry 21, 19, 4, 10, 5 and 1%, and the other 42 together 41%.", "These are the 8 modes with the largest shares of the heat on this mesh of 540 wavevectors, each with its number of equivalent wavevectors, its frequency, speed and lifetime, and their joint share: branch 2 at q = (0, 1/5, 1/3), ×4, 11 cm⁻¹, 1.6 km/s, 19 ps, 3.6%; branch 1 at q = (0, 0, 1/3), ×2, 6 cm⁻¹, 1.3 km/s, 46 ps, 3.1%; branch 4 at q = (1/9, 0, 0), ×2, 27 cm⁻¹, 3.9 km/s, 3.5 ps, 3.1%; branch 1 at q = (1/9, 0, 0), ×2, 9 cm⁻¹, 1.5 km/s, 23 ps, 3.1%; branch 2 at q = (1/9, 0, 1/3), ×4, 15 cm⁻¹, 2.0 km/s, 8.1 ps, 2.9%; branch 1 at q = (0, 1/5, 0), ×2, 6 cm⁻¹, 1.3 km/s, 36 ps, 2.6%; branch 1 at q = (1/9, 1/5, 0), ×4, 11 cm⁻¹, 1.5 km/s, 12 ps, 2.5%; branch 2 at q = (0, 0, 1/3), ×2, 6 cm⁻¹, 1.3 km/s, 36 ps, 2.5%. The modes nearest Γ also stand for the longer waves that the mesh misses, so their shares, and those of the lowest frequencies, depend on the mesh. The four-phonon rates are sampled at random, so the lifetime and share of a mode that is scattered mostly that way can be far off.", "It would be 45% higher without four-phonon scattering, the same with one isotope of each element, and the same by relaxation times. Tunnelling between modes gives 59% of it, or 0.18 W/(m K), which is left out of the shares of the heat above. Our own correction for the longest sound waves, which phono3py's mesh samples poorly, gives 5% of the conductivity. In grains of 100 nm, whose walls scatter every phonon, it is 0.29 W/(m K), or 97% as much. That includes 0.18 W/(m K) of tunnelling, which was calculated again with the walls' scattering added to the modes' widths. Of the heat in those grains, tunnelling aside, half is carried below 34 cm⁻¹ and nine tenths below 134, and the lowest three branches carry 40%. With tunnelling, the conductivity within such a grain is 0.39 W/(m K) along a, 0.23 along b and 0.26 along c. Tunnelling isn't calculated again for the mean values without four-phonon scattering and with one isotope of each element, but is held at 0.18 W/(m K).", "By the fitted force constants, the lowest optical mode at Γ is 15 cm⁻¹, with 78% of its kinetic energy on Rb and 21% on S; and the lowest mode of the waves that double the cell, at the zone-boundary point q = (0, 0, 1), is 15 cm⁻¹, with 35% of its kinetic energy on Rb, 25% on S, 22% on Ag and 18% on Nb. Under 40 cm⁻¹ the fit can be off by tens of cm⁻¹, and can hide a weak instability. A mode can be low because its atoms are heavy, so these shares needn't show which atom is held most loosely.", "At 600 K its phonons are strongly damped. Heat then also shifts their frequencies, which is left out, and can change the value by a third or more.", "A separate calculation of its harmonic spectrum, by frozen waves, found no imaginary mode at its own wavevectors."]}, "run_times": {"this_property": ["Drawing of randomly displaced supercells: 2 s on 4 vCPUs (AMD EPYC).", "r²SCAN+rVV10 single point, 90 runs: from 13 s (48 atoms, 6 k-points) to 89 s (80 atoms, 16 k-points) on 16 vCPUs, summing to 38 min.", "r²SCAN DFPT permittivity and Born charges with their ground state (16 atoms, 40 k-points, further k-points of its own for the field's response): 16 s on 16 vCPUs (AMD EPYC).", "phono3py and FourPhonon, phonon Boltzmann transport with three-phonon scattering and randomly sampled four-phonon processes, after a fit of force constants to given forces (16 atoms, 540 three-phonon q-points): 6.0 min on 16 vCPUs (AMD EPYC).", "Together these used 12 vCPU-hours."]}}